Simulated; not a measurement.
{"formula": "Y3NiGa3Sn2", "space_group": "P-62m", "property": "plasma frequency and Fermi velocity", "method": {"name": "r²SCAN", "program": "The DFT code and BoltzTraP2 26.3.1", "known_error": "In our tests on 28 metals, its plasma frequencies missed the measured ones by 13% in the median and were mostly too high, most of all in the magnets Fe and FeSn, at 1.7 and 2.6 times the measured."}, "notes": ["BoltzTraP2 interpolated the bands from 108 irreducible k-points. The sums over the Fermi surface are at 300 K, without spin–orbit coupling. The plasma frequency is Drude's, unscreened. All electrons are taken to have one mean free path λ, which isn't calculated. Correlations that make electrons heavier are left out."], "structure": {"cell": {"a": 7.264, "c": 4.251}, "sites": [["Y", "3f", 0.3757, 0, 0], ["Ni", "1a", 0, 0, 0], ["Ga", "3g", 0.7829, 0, 0.5], ["Sn", "2d", "1/3", "2/3", 0.5]], "relaxed_in": "r²SCAN", "starting_structure": "a calculated one from the Alexandria database"}, "values": {"plasma_frequency_eV": 3.5, "rms_fermi_velocity_1e5_m_per_s": 4.35, "resistivity_times_mean_free_path_1e-16_ohm_m2": 19.0, "lowest_plasma_frequency_eV": 3.34, "highest_plasma_frequency_eV": 3.58, "resistivity_times_mean_free_path_along_best_axis_1e-16_ohm_m2": 18.4, "resistivity_times_mean_free_path_along_worst_axis_1e-16_ohm_m2": 20.4}, "ground_state": {"method": "r²SCAN", "program": "dft", "energy_above_hull_meV_per_atom": 75, "magnetic_order": "none"}, "notes_on_the_results": {"notes": ["The plasma frequency is 3.58 eV in the ab plane and 3.34 along c, with a root mean square of 3.50. On their own k-mesh, these sums have 0.54 states per eV and atom at the Fermi level.", "The resistivity times λ is 18.4 × 10⁻¹⁶ Ω m² in the ab plane and 20.4 along c, with a harmonic mean of 19.0."]}, "run_times": {"this_property": ["r²SCAN single point with band energies (9 atoms, 324 k-points, bands at 48 k-points): 23 s on 4 vCPUs (AMD EPYC).", "r²SCAN single point with band energies, 2 runs (9 atoms, 324 k-points): 13 s (bands at 108 k-points) and 22 s (bands at 320 k-points) on 16 vCPUs (AMD EPYC).", "BoltzTraP2, band interpolation and Boltzmann transport, 2 runs (9 atoms, 5 bands): 4 s (48 irreducible k-points) and 4 s (108 irreducible k-points) on 4 vCPUs (Intel Xeon).", "Together these used 11 vCPU-minutes."]}}